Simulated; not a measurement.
{"material": "amorphous SiO₂/largely crystalline HfO₂ with an oxide layer of 75% Dy and 25% Sr", "family": "dipole layers between amorphous silica and largely crystalline hafnia", "design": {"dopant": "Dy", "codopant": "Sr", "share": 25}, "added_cations_1e14_per_cm2": {"Dy": 5.44, "Sr": 1.81}, "method": "Learned potentials made this structure. NEP89 quenched the two films, and PET-MAD relaxed them, and then, with every mass set to 25 u, melted the middle of the stack at 5000 K, held it at 3200 K for 4.5 ps, cooled it to 1400 K in 9 ps and then to 100 K, and relaxed it. r²SCAN in our DFT code at 500 eV (PAW, Γ point, dipole correction) then relaxed it for up to 12 steps, towards 0.12 eV/Å. Atoms tagged 0 stayed where the potentials put them, and those tagged 2 moved as one body. The undoped stacks' and crystalline oxides' values were calculated beforehand in our DFT code, with the same PAW files. A threshold shift is the vacuum step of a blank, which is the same stack with a layer of HfO₂, less this stack's. The learned potential is poor for open 4f shells, so it melted Y in place of Dy, and only the DFT relaxation tells the two apart. There Dy is trivalent, with its 4f electrons held in the core, so their levels are left out of the gap.", "check_against_measurements": "This method missed its check: for six elements, differences between mean shifts were 0.32 V off, where 0.25 was allowed and predicting no change gives 0.44. That supports a large change's direction, and not its size. The other quantities are unchecked. Measured with Dy alone, in other stacks: about −0.25 V from a 1 nm cap, of which an unknown share reached the interface (Van Elshocht et al., Journal of Vacuum Science and Technology B 27, 209, 2009). Measured with Sr alone, in other stacks: the most negative of five caps of unknown dose (Kirsch et al., Applied Physics Letters, 2008), whose shifts were 0.25 to 0.6 V in size (Sivasubramani et al., VLSI Symposium 2007).", "limits": "There is no silicon channel, gate metal or fixed charge, and the layer was put at the interface by hand. The potentials have no explicit long-range electrostatics. PET-MAD's energies favour large dipoles more than r²SCAN's do, so it probably exaggerates differences between layers. The slab's free faces can set its gap. The melt's height is fixed by an assumed volume for each oxide, which the added thickness mostly repeats.", "note": "This is one small glass. Its step scatters from glass to glass by 0.6 to 1.2 V, depending on the layer, so only the mean of many is a prediction. A state's shares are as our DFT code divides it among the atoms, and another division would give other shares.", "caution": "Some of these results are doubtful; see the notes after them.", "zero_of_the_shifts": "The blank only adds HfO₂ to HfO₂, which should shift nothing, yet its vacuum step lies 0.26 ± 0.05 V from that of the stack with no layer, for an unknown cause. So the zero of these shifts is unsure by about that much, and those from the blank were mostly more negative than the measured ones.", "threshold_shift_of_all_cells_V": {"mean": -0.654, "standard_error": 0.077, "cells": 128, "mean_from_the_stack_with_no_layer": -0.39}, "r2SCAN": {"vacuum_step_hafnia_less_silica_eV": -1.455, "slab_gap_eV": 4.289, "highest_filled_state_shares": {"O": 0.95, "Si": 0.01, "Hf": 0.03, "Sr": 0.01, "Dy": 0.01}, "lowest_empty_state_shares": {"O": 0.39, "Si": 0.0, "Hf": 0.61, "Sr": 0.0, "Dy": 0.0}, "threshold_shift_V": -0.44, "largest_force_left_eV_per_angstrom": 0.119, "dopants": {"Dy": {"effective_coordination_number": 5.21, "oxygen_bond_angstrom": 2.253, "share_of_its_oxygens_on_Si": 0.33, "share_of_its_oxygens_on_Hf": 0.71}, "Sr": {"effective_coordination_number": 5.08, "oxygen_bond_angstrom": 2.522, "share_of_its_oxygens_on_Si": 0.55, "share_of_its_oxygens_on_Hf": 0.55}}, "Si_O_Si_bridges": 44, "oxygens_on_one_Si": 9, "O_O_bonds": 0}, "structure_from_the_learned_potentials": {"cell_angstrom": [10.5, 10.5, 29.0], "elements": "O O O O Si Si O Si Si Si Si O O Si O O O O Si O O O Si O O O Si Si O Si Si Si Si O O O O Si O O O Si O Si O O O O Si O O O O O O Si Si O Si O O O O O Si O O O O Si O O Hf O O O O O O O O O O O O O O Hf O Hf O Hf O O Hf O O O O O Hf Hf O Hf O O O O O Hf O Hf Hf Hf O Hf O Hf O Hf O O O O O O Hf Hf Hf O Hf O O O Hf Hf Hf O O O O Hf Hf O Sr O O O O O Dy Dy O O O Dy O Dy Dy Dy O O Sr", "tags": "1110011010111111010010010010010001010111011110111000001101001110101001011121111211222112221122121211212122222221122212121212111222121121211211121111111111111111111", "positions_angstrom": [[1.719, 4.069, 11.102], [1.762, 8.474, 11.606], [0.717, 6.46, 13.054], [1.158, 9.436, 7.192], [10.282, 9.322, 7.998], [7.094, 6.702, 12.314], [3.89, 2.618, 11.83], [3.871, 9.848, 6.506], [2.757, 3.668, 12.305], [7.702, 5.45, 6.458], [4.023, 0.131, 9.408], [4.224, 6.674, 10.985], [0.779, 6.394, 10.4], [8.415, 7.796, 14.969], [6.311, 8.557, 12.012], [9.079, 2.941, 12.441], [6.388, 6.367, 6.258], [2.477, 10.471, 13.149], [8.786, 3.986, 8.851], [4.925, 8.612, 6.336], [10.311, 4.314, 9.255], [4.45, 1.598, 8.828], [5.206, 7.167, 7.019], [0.271, 0.118, 11.714], [5.641, 7.363, 8.584], [8.546, 9.056, 5.418], [4.22, 6.459, 12.61], [4.771, 2.083, 7.314], [7.656, 3.997, 5.723], [1.178, 4.95, 9.814], [1.164, 9.407, 5.58], [3.706, 4.853, 7.914], [9.131, 0.048, 5.821], [4.842, 4.982, 9.113], [3.899, 6.18, 6.979], [7.928, 3.654, 10.174], [9.299, 10.493, 7.451], [7.849, 3.736, 11.8], [4.662, 2.424, 14.248], [5.746, 6.245, 13.151], [9.624, 7.906, 7.538], [9.606, 9.7, 11.011], [3.456, 5.024, 12.949], [5.219, 2.198, 12.741], [5.44, 10.082, 10.031], [0.422, 7.996, 5.172], [2.818, 0.129, 10.5], [8.063, 10.26, 11.012], [5.389, 6.357, 9.85], [3.931, 3.467, 7.083], [6.352, 2.299, 7.182], [4.395, 0.877, 6.271], [0.125, 0.099, 5.115], [2.744, 9.601, 5.322], [6.013, 0.564, 17.978], [1.862, 10.099, 11.727], [9.46, 7.758, 5.902], [9.683, 8.182, 11.632], [7.792, 2.586, 6.529], [8.871, 6.288, 5.682], [6.765, 6.37, 10.707], [6.394, 3.213, 12.281], [7.937, 7.528, 13.48], [8.246, 1.367, 5.539], [6.442, 9.994, 11.311], [8.867, 2.793, 7.74], [1.825, 3.228, 13.582], [2.251, 5.004, 8.613], [7.91, 5.144, 8.063], [0.603, 7.356, 11.696], [3.472, 9.816, 8.094], [10.294, 9.501, 9.56], [1.989, 2.34, 18.478], [2.001, 2.494, 16.46], [1.51, 9.517, 23.882], [8.039, 6.465, 15.853], [0.873, 0.432, 18.862], [5.562, 2.629, 19.758], [5.891, 9.537, 20.044], [6.752, 6.018, 23.885], [3.182, 6.095, 20.246], [3.401, 0.818, 18.214], [1.824, 7.766, 22.066], [9.568, 9.521, 23.833], [9.564, 6.026, 23.84], [3.44, 6.124, 16.042], [10.368, 5.725, 18.692], [5.605, 0.769, 23.454], [4.355, 4.276, 21.872], [8.197, 6.022, 22.363], [9.019, 8.255, 17.947], [4.81, 7.657, 19.71], [4.354, 0.769, 21.868], [7.08, 4.271, 22.07], [9.894, 9.596, 16.514], [7.079, 0.77, 22.069], [5.534, 5.747, 19.331], [4.31, 6.029, 23.831], [8.421, 6.051, 20.263], [1.47, 9.292, 16.451], [5.608, 4.27, 23.457], [4.771, 0.818, 19.766], [7.078, 7.77, 22.072], [5.284, 1.576, 16.309], [1.828, 0.769, 22.065], [9.607, 0.77, 21.879], [9.566, 2.52, 23.834], [6.753, 9.52, 23.885], [1.825, 4.272, 22.06], [2.942, 9.518, 22.349], [4.311, 9.521, 23.822], [9.631, 0.94, 19.727], [2.324, 9.505, 18.472], [0.362, 0.768, 23.46], [9.606, 4.272, 21.88], [5.604, 7.77, 23.458], [10.245, 0.755, 15.526], [0.363, 4.269, 23.461], [9.623, 4.033, 15.341], [0.36, 7.767, 23.464], [3.283, 9.573, 20.236], [1.509, 6.015, 23.884], [8.658, 9.539, 20.145], [1.509, 2.522, 23.877], [0.919, 5.879, 16.218], [0.136, 2.839, 19.193], [9.552, 5.476, 16.706], [2.945, 6.02, 22.352], [8.195, 9.52, 22.362], [4.312, 2.521, 23.822], [9.166, 4.233, 19.654], [6.753, 2.52, 23.881], [4.931, 3.493, 16.712], [6.187, 7.905, 18.104], [8.197, 2.52, 22.36], [9.691, 7.601, 19.698], [2.944, 2.522, 22.347], [2.873, 4.18, 18.369], [8.356, 2.447, 20.241], [9.607, 7.767, 21.879], [1.026, 8.084, 19.171], [4.377, 4.209, 19.799], [7.196, 9.504, 18.464], [4.354, 7.768, 21.87], [5.878, 5.794, 16.922], [7.011, 1.557, 15.47], [8.443, 4.092, 17.764], [8.818, 0.485, 17.884], [3.57, 7.601, 13.524], [7.865, 9.154, 15.678], [3.24, 4.06, 15.469], [8.768, 2.214, 16.273], [8.133, 5.287, 12.397], [3.045, 2.418, 20.259], [4.05, 0.166, 15.609], [1.863, 7.386, 14.926], [3.542, 7.917, 18.176], [2.118, 6.205, 18.19], [2.015, 0.79, 15.053], [10.323, 4.352, 13.335], [10.033, 8.046, 15.129], [5.794, 0.643, 12.395], [5.336, 9.268, 14.185]]}, "structure_after_r2SCAN": {"cell_angstrom": [10.5, 10.5, 29.0], "elements": "O O O O Si Si O Si Si Si Si O O Si O O O O Si O O O Si O O O Si Si O Si Si Si Si O O O O Si O O O Si O Si O O O O Si O O O O O O Si Si O Si O O O O O Si O O O O Si O O Hf O O O O O O O O O O O O O O Hf O Hf O Hf O O Hf O O O O O Hf Hf O Hf O O O O O Hf O Hf Hf Hf O Hf O Hf O Hf O O O O O O Hf Hf Hf O Hf O O O Hf Hf Hf O O O O Hf Hf O Sr O O O O O Dy Dy O O O Dy O Dy Dy Dy O O Sr", "tags": "1110011010111111010010010010010001010111011110111000001101001110101001011121111211222112221122121211212122222221122212121212111222121121211211121111111111111111111", "positions_angstrom": [[1.794, 4.058, 11.088], [1.794, 8.436, 11.474], [0.835, 6.426, 12.965], [1.158, 9.436, 7.192], [10.282, 9.322, 7.998], [7.207, 6.701, 12.263], [4.061, 2.621, 11.715], [3.871, 9.848, 6.506], [2.906, 3.624, 12.228], [7.702, 5.45, 6.458], [4.033, 0.13, 9.391], [4.304, 6.618, 10.943], [0.742, 6.353, 10.347], [8.694, 7.726, 14.936], [6.439, 8.495, 11.934], [9.208, 2.936, 12.311], [6.388, 6.367, 6.258], [2.586, 10.377, 13.018], [8.786, 3.986, 8.851], [4.925, 8.612, 6.336], [10.322, 4.243, 9.276], [4.45, 1.598, 8.828], [5.206, 7.167, 7.019], [0.3, 0.073, 11.708], [5.641, 7.363, 8.584], [8.546, 9.056, 5.418], [4.349, 6.414, 12.554], [4.771, 2.083, 7.314], [7.656, 3.997, 5.723], [1.184, 4.911, 9.801], [1.164, 9.407, 5.58], [3.706, 4.853, 7.914], [9.131, 0.048, 5.821], [4.885, 4.954, 9.074], [3.899, 6.18, 6.979], [7.905, 3.655, 10.157], [9.299, 10.493, 7.451], [7.938, 3.737, 11.781], [4.686, 2.3, 14.163], [5.869, 6.193, 13.105], [9.624, 7.906, 7.538], [9.635, 9.671, 10.997], [3.566, 4.989, 12.915], [5.332, 2.134, 12.682], [5.434, 10.045, 10.017], [0.422, 7.996, 5.172], [2.788, 0.164, 10.424], [8.104, 10.238, 10.945], [5.464, 6.314, 9.814], [3.931, 3.467, 7.083], [6.352, 2.299, 7.182], [4.395, 0.877, 6.271], [0.125, 0.099, 5.115], [2.744, 9.601, 5.322], [6.379, 0.429, 17.732], [1.886, 10.056, 11.64], [9.46, 7.758, 5.902], [9.704, 8.144, 11.613], [7.792, 2.586, 6.529], [8.871, 6.288, 5.682], [6.847, 6.337, 10.659], [6.526, 3.18, 12.358], [7.975, 7.536, 13.521], [8.246, 1.367, 5.539], [6.493, 9.954, 11.251], [8.867, 2.793, 7.74], [2.009, 3.116, 13.492], [2.251, 5.004, 8.613], [7.91, 5.144, 8.063], [0.636, 7.329, 11.631], [3.472, 9.816, 8.094], [10.333, 9.474, 9.556], [2.37, 2.221, 18.319], [2.227, 2.412, 16.337], [1.974, 9.389, 23.655], [8.441, 6.327, 15.754], [1.216, 0.282, 18.504], [5.991, 2.503, 19.497], [6.316, 9.396, 19.795], [7.216, 5.891, 23.658], [3.628, 5.98, 20.008], [3.801, 0.73, 17.995], [2.288, 7.638, 21.838], [10.032, 9.394, 23.605], [10.028, 5.898, 23.612], [3.739, 6.094, 15.914], [10.791, 5.586, 18.447], [6.069, 0.641, 23.226], [4.819, 4.148, 21.645], [8.661, 5.894, 22.136], [9.43, 8.14, 17.773], [5.236, 7.524, 19.468], [4.818, 0.641, 21.64], [7.544, 4.143, 21.842], [10.325, 9.513, 16.416], [7.543, 0.642, 21.842], [5.949, 5.61, 19.052], [4.774, 5.901, 23.603], [8.87, 5.913, 20.043], [1.849, 9.13, 16.248], [6.073, 4.142, 23.23], [5.202, 0.694, 19.538], [7.543, 7.643, 21.844], [5.514, 1.478, 16.147], [2.292, 0.641, 21.838], [10.071, 0.642, 21.652], [10.03, 2.392, 23.607], [7.217, 9.393, 23.658], [2.289, 4.145, 21.832], [3.406, 9.39, 22.122], [4.776, 9.394, 23.595], [10.028, 0.81, 19.51], [2.754, 9.394, 18.242], [0.826, 0.64, 23.233], [10.07, 4.145, 21.653], [6.068, 7.642, 23.23], [10.565, 0.614, 15.327], [0.827, 4.141, 23.233], [9.832, 3.842, 15.105], [0.824, 7.64, 23.236], [3.695, 9.478, 20.005], [1.973, 5.887, 23.656], [9.09, 9.408, 19.933], [1.973, 2.394, 23.649], [1.297, 5.56, 15.908], [0.604, 2.682, 19.179], [9.934, 5.239, 16.502], [3.409, 5.892, 22.124], [8.659, 9.393, 22.134], [4.776, 2.393, 23.594], [9.618, 4.085, 19.463], [7.217, 2.392, 23.654], [5.206, 3.421, 16.53], [6.57, 7.764, 17.844], [8.661, 2.392, 22.132], [10.119, 7.48, 19.489], [3.408, 2.394, 22.12], [3.23, 4.068, 18.165], [8.767, 2.313, 20.024], [10.071, 7.639, 21.652], [1.452, 7.969, 18.956], [4.803, 4.081, 19.545], [7.588, 9.362, 18.183], [4.818, 7.641, 21.642], [6.173, 5.7, 16.609], [7.188, 1.429, 15.205], [8.934, 3.822, 17.575], [9.168, 0.395, 17.685], [3.743, 7.608, 13.415], [8.153, 9.054, 15.718], [3.399, 4.016, 15.389], [9.006, 2.011, 16.002], [8.242, 5.294, 12.354], [3.505, 2.293, 20.044], [4.332, 0.012, 15.472], [2.09, 7.309, 14.777], [3.959, 7.816, 17.959], [2.517, 6.102, 17.977], [2.34, 0.742, 14.891], [10.561, 4.27, 13.158], [10.31, 8.0, 14.978], [5.893, 0.593, 12.344], [5.694, 9.076, 14.215]]}, "notes_on_the_results": {"known_limit": "Where our DFT code holds a lanthanide's 4f shell in the core, it uses pslibrary's PAW files with an added f projector. That projector was set by agreement with VASP, so a repeat in VASP isn't wholly independent. "}, "run_times": ["melt and quench of 2 cells with the learned potential PET-MAD, 64 runs (163 atoms): 3,008 to 5,317 s each on 4 vCPUs (AMD EPYC, Intel Xeon).", "r²SCAN relaxation in our DFT code, 128 runs (163 atoms): 132 to 800 s each on 16 vCPUs (AMD EPYC, Intel Xeon).", "HSE06 single point in our DFT code, 4 runs (163 atoms): 485 to 1,202 s each on 16 vCPUs (AMD EPYC, Intel Xeon)."]}